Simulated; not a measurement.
{"formula": "MgSnTe2", "space_group": "P3m1", "property": "Bader charges", "method": {"name": "r²SCAN+rVV10, with Bader's analysis of the density", "program": "our DFT code", "known_error": "In our tests on over 100 crystals, our DFT code's and VASP's mean charges of an element differed by 0.01 e in the median, and by about 0.3 e at most, in perchlorates, where our DFT code's match a calculation with all the electrons."}, "notes": ["Sites are numbered by element in the order of the structure's list, and are given only where an element's atoms differ by 0.05 e or more.", "A Bader charge is not an oxidation state: in a salt it's usually smaller, and in an alloy it also counts how the atoms share the space.", "Our own script averages the atoms' charges, and gives any maximum of the density on a bond between two like atoms of a non-metal or metalloid to those atoms.", "The values leave out spin–orbit coupling.", "The remaining notes are on the crystal's structure and ground state.", "The gap in r²SCAN+rVV10 is typically 20 to 30% too narrow, by our tests.", "With spin–orbit coupling a gap in r²SCAN+rVV10 is usually too narrow, so it needn't be nearer the real one than the gap without."], "structure": {"cell": {"a": 4.5, "c": 7.692}, "sites": [["Mg", "1a", 0, 0, 0], ["Sn", "1b", "1/3", "2/3", 0.4368], ["Te", "1a", 0, 0, 0.6367], ["Te", "1c", "2/3", "1/3", 0.1336]], "relaxed_in": "r²SCAN+rVV10", "starting_structure": "a calculated one from the Alexandria database"}, "values": {"mean_charges_e": {"Mg": 1.59, "Sn": 0.74, "Te": -1.16}, "charges_of_unlike_sites_e": {"Te1": -0.91, "Te2": -1.42}, "mean_basin_volumes_Å3": {"Mg": 7.8, "Sn": 27.2, "Te": 50.0}}, "ground_state": {"method": "r²SCAN+rVV10", "program": "our DFT code", "energy_above_hull_meV_per_atom": 62, "magnetic_order": "none"}, "run_times": {"this_property": ["Our DFT code, r²SCAN+rVV10 single point with Bader charges (4 atoms, 320 k-points): 12 s on 4 vCPUs (AMD EPYC)."]}}